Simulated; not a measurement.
{"property": "adsorption energy", "adsorbate": "HfCl4", "adsorbate_name": "hafnium tetrachloride", "adsorbate_formula": "Cl4Hf", "surface": "bare WC(0001), ending in W", "series": ["Adsorption of the compounds MCl4 on bare WC(0001), ending in W, changing the central atom M", "Adsorption of HfCl4 on the bare close-packed faces of TiN, TaN and WC, changing the compound"], "definition": "The energy of the slab with one adsorbate, less those of the relaxed clean slab and the free adsorbate, so that a negative one means binding. It has no zero-point, thermal or spin–orbit term.", "method": "Plane-wave PAW DFT, with a dipole correction and Gaussian smearing of 0.2 eV, extrapolated to none. r²SCAN+rVV10 relaxed the slabs at a cutoff of 570 eV with a shifted 2×2 mesh, and their energies are single points with a Γ-centred 3×3 mesh. rev-vdW-DF2 and vdW-DF2 each relaxed the lowest structure and its references again, with no search of its own (so a looser form may be lower in it) and with the slab scaled to its own lattice, at 510 eV (570 for vdW-DF2). The free adsorbate is in a box, at Γ with 0.01 eV of smearing. The DFT code's cutoffs are the middle of a smooth edge, and its single points have its search for lower electronic states. The slab's runs have no spin.", "slab": "The slab was cut from the bulk crystal, with 7 atomic layers, and W outermost on both sides. The lowest 3 are held at the bulk's places. Its cell has 48 W and 36 C, and one adsorbate on one side, which is 1.14 per nm².", "search": "The learned potential PET-MAD with D3 and another learned potential proposed poses from 208 starts and 48 further moves. DFT took a few steps in 12 trials, and went on to relax 3. The search was for the whole molecule, and didn't look for its reactions, whose products may lie much lower. Starts were put in contact, so a barrier may lie between the gas and a structure here.", "known_errors": "Against 5 measured energies of small molecules on RuO₂, IrO₂ and TiN, r²SCAN+rVV10 failed our check. It missed them by 0.47 eV on average (41% of their mean), mostly binding too strongly. The other methods' errors in the energies were 31% in rev-vdW-DF2, 17% in vdW-DF2 and 36% in RPBE. None of those adsorbates had Cl or Hf. Against the RPA on its own structures, on Cu, Ru, Mo and TiN, r²SCAN+rVV10 bound molecules more strongly by 0.42 eV on average (44%, in 38 cases), and atoms and radicals by 0.45 eV (12%, in 17). rev-vdW-DF2 did so by 21% and 13%. In 70 random cases, two searches that were at least as thorough as this one differed by over 0.05 eV in five (by up to 1.2 eV, or about 50%), and in a sixth only one of them found a minimum with the molecule whole. So a lower structure is missed in a few per cent or more. In 25 cases, 1.3 to 2 times the area moved the energy by 0.02 eV on average (1%), and 0.19 at most. On ten metallic faces two more held layers moved CO's and O's energies by 0.06 eV on average (2%), and by 0.13 at most.", "doubts": ["Some of these results are doubtful; see the notes after them."], "adsorption_energy_eV": {"r²SCAN+rVV10": -2.61, "rev-vdW-DF2": -2.44, "vdW-DF2": -1.22}, "agreement": "The 3 functionals agree on the sign. They span 1.39 eV, or 53% of r²SCAN+rVV10's value.", "lower_product_from_another_start": {"about": "So in r²SCAN+rVV10 the whole adsorbate is at best metastable. The barrier to this wasn't calculated and may be high, and other products may lie lower.", "binding": "It is split into Cl2Hf (bonded to the surface's W) and 2 × Cl (bonded to the surface's W). Within the adsorbate 2 Hf–Cl bonds opened.", "energy_from_the_same_zero_eV": {"r²SCAN+rVV10": -3.04, "rev-vdW-DF2": -2.82, "vdW-DF2": -1.18}}, "in_r²SCAN+rVV10": {"geometry": {"about": "A bond here is a distance within 0.4 Å of the sum of two covalent radii, or 0.3 Å with H.", "binding": "Its Hf is bonded to 3 W of the surface; 1 of its Cl is bonded to 3 W of the surface; 2 of its Cl are each bonded to 1 W of the surface.", "bonds_to_the_surface": {"adsorbate Hf (which had bonds to 4 Cl) to surface W (which had 3 C among its neighbours)": {"ang": [2.83, 3.06, 3.31], "bond_index_ICOBI": [0.59, 0.34, null]}, "adsorbate Cl (which had bonds to 1 Hf) to surface W (which had 3 C among its neighbours)": {"ang": [2.56, 2.56, 2.6, 2.67, 2.69], "bond_index_ICOBI": [0.32, 0.3, 0.26, 0.29, 0.26]}}, "height_of_its_lowest_Cl_over_the_outermost_W_ang": 1.93, "its_most_changed_bonds_free_and_adsorbed_ang": {"Hf–Cl": [[2.3, 2.816], [2.3, 2.39], [2.3, 2.362], [2.3, 2.342]]}, "largest_move_in_the_slab_but_for_H_ang": {"W": 0.09}, "shortest_distance_to_its_periodic_images_ang": 5.47}, "parts_of_the_energy_eV": {"straining_the_slab": 0.21, "straining_the_adsorbate": 2.52, "between_its_periodic_images_without_the_slab": -0.03, "joining_the_two_in_those_shapes": -5.31}, "rVV10's_term_within_the_whole_eV": -0.78, "bader_charges_e": {"net_on_the_adsorbate's_atoms": -0.7, "at_its_closest_bonds_before_and_after": {"adsorbate Hf (which had bonds to 4 Cl)": [2.39, 1.96], "adsorbate Cl (which had bonds to 1 Hf)": [-0.6, -0.71], "surface W (which had 3 C among its neighbours)": [0.72, 0.6]}}, "dipole_of_the_free_adsorbate_debye": 0.01, "work_function_clean_and_covered_eV": [5.17, 4.77], "d_band_centre_of_the_clean_site_from_the_fermi_level_eV": {"W": 0.42}, "vibrations": {"about": "Harmonic and unscaled. The slab is fixed but for atoms bonded to the adsorbate (unless 6.5 or more times as heavy as their partner), so some modes are partly the slab's. The zero-point change is with all of it fixed. The adsorbed list has only modes with over 12% of their kinetic energy on the adsorbate. Modes against the surface are rough, and those under 100 cm⁻¹ aren't listed.", "free_per_cm": [398, 396, 396, 383, 103, 103, 103, 103, 103], "adsorbed_per_cm": [359, 328, 322, 260, 220, 202, 197, 193, 180, 177, 174, 162, 157, 154, 151, 143, 103], "change_of_zero_point_energy_on_adsorption_eV": 0.02}, "other_relaxed_structures": [{"binding": "Its Hf is bonded to 2 W of the surface; 3 of its Cl are each bonded to 1 W of the surface.", "closest_bonds": ["adsorbate Hf (which had bonds to 4 Cl) to surface W (which had 3 C among its neighbours), 2.75 Å", "adsorbate Hf (which had bonds to 4 Cl) to surface W (which had 3 C among its neighbours), 3.18 Å"], "energy_from_the_same_zero_eV": -2.44}], "structure": {"about": "In Å, from the slab's nearest atom, with z along the outward normal.", "cell_ang": [[10.071, 0.0, 0.0], [-5.035, 8.721, 0.0], [0.0, 0.0, 29.0]], "adsorbate": ["Hf 3.44 0.57 2.53", "Cl 5.70 -0.09 2.66", "Cl 0.83 1.45 1.93", "Cl 2.34 -1.54 2.74", "Cl 3.36 2.26 4.15"], "nearest_atoms_of_the_slab": ["W 0.00 0.00 0.00", "W 0.04 2.95 0.01", "W 2.57 1.49 0.00", "W 2.58 -1.49 0.08", "W 5.11 -0.02 0.04", "W 7.62 -1.43 -0.04", "W 7.57 1.46 -0.02", "C -0.81 1.47 -1.35", "C 1.73 -0.02 -1.32", "C 1.70 2.95 -1.36", "W 0.05 -2.89 -0.02", "W 5.07 2.95 0.00"]}}, "as_the_other_functionals_relaxed_it": {"rev-vdW-DF2": {"lattice_longer_by_percent": 0.3, "bond_from_its_Hf_to_W_ang": 2.83}, "vdW-DF2": {"lattice_longer_by_percent": 2.4, "bond_from_its_Hf_to_W_ang": 2.91}}, "orbital_levels_from_the_vacuum_eV": {"about": "An empty level within 1.2 eV of the vacuum is left out.", "r²SCAN+rVV10": {"free_adsorbate": {"highest_filled": -8.66, "lowest_empty": -2.77}}}, "notes_on_the_results": {"doubts": ["It counts as whole, but has 1 Hf–Cl bond stretched by over 18%, and so has gone part of the way to a reaction."]}, "runs_below": "They are those on the slab with its adsorbate, and any that ran out of memory. The references' had like inputs, and are left out with their warnings. The first steps were stopped after six on purpose, which the DFT code can call a failure.", "run_times": ["relaxations with a learned potential, and not DFT (89 atoms): 20 s on one shared H100.", "search for poses with the learned potential PET-MAD-S 1.6.0 and D3 (89 atoms): 590 s on 16 vCPUs (Intel Xeon).", "r²SCAN+rVV10 first steps from several poses in the DFT code, 4 runs (89 atoms): 211 to 745 s each on 8 vCPUs (AMD EPYC, Intel Xeon).", "r²SCAN+rVV10 relaxation, 2 runs (89 atoms): 95 to 105 s each on 8 vCPUs (AMD EPYC, Intel Xeon).", "r²SCAN+rVV10 forces at displaced structures, for vibrations, in the DFT code (89 atoms): 2,309 s on 8 vCPUs (AMD EPYC).", "r²SCAN+rVV10 single point, 3 runs (89 atoms): 243 to 430 s each on 8 vCPUs (AMD EPYC).", "rev-vdW-DF2 relaxation, 2 runs (89 atoms): 88 to 115 s each on 8 vCPUs (AMD EPYC).", "rev-vdW-DF2 single point, 2 runs (89 atoms): 60 to 70 s each on 8 vCPUs (AMD EPYC).", "vdW-DF2 relaxation, 2 runs (89 atoms): 149 to 184 s each on 8 vCPUs (AMD EPYC).", "vdW-DF2 single point, 2 runs (89 atoms): 102 to 109 s each on 8 vCPUs (AMD EPYC)."]}